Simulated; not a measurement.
{"formula": "Bi2PtIrO8", "space_group": "P2/m", "property": "magnetic ground state among collinear orders", "method": {"name": "r²SCAN", "program": "The DFT code, and the DFT code for spin–orbit coupling, in r²SCAN's locally collinear form", "known_error": "On oxides and halides that come out as metals without a U in our tests, it told rightly whether a magnet has a net moment or is an antiferromagnet in 25 of 44, and gave moments to 32 of 38 that have no magnetic order. Its competing phases and elements may have used any of our builds. Put on one zero, their energies agreed within 0.13 meV per atom in nine of ten, but about one magnetic run in fifty ended in another state."}, "notes": ["The moments are spins alone, and a site's is that within a sphere whose radius is about 0.4 of its atom's shortest bond. That holds only a third to three quarters of a 4d or 5d ion's spin.", "A label such as O2 counts that element's sites, in the structure's order.", "The values with spin–orbit coupling rest on a further run, with no atom moved and the spins started along c. All the others leave it out.", "Without a U, r²SCAN can turn an insulating oxide or halide with moments into a metal.", "The magnetic orders were compared without spin–orbit coupling, which is strong on Ir, and can change which is lowest.", "r²SCAN can give a metal moments that are too large, or that the real one lacks, and can choose the wrong order."], "caution": "Some of these results are doubtful; see the notes after them.", "values": {"magnetic_order": "antiferromagnetic", "kind_of_order_is_decided_in_this_method": true, "net_moment_μB_per_formula_unit": 0.0, "site_moments_μB": {"Ir": [0.55, -0.55], "O2": [0.12, -0.12], "O3": [0.04, -0.04]}, "with_spin_orbit": {"sizes_of_spin_moments_μB": {"Ir": 0.47}}, "without_it_on_the_same_k_points": {"sizes_of_spin_moments_μB": {"Ir": 0.56}}, "list_of_orders": [{"order": "the ground state's order (spins opposed in all of the Ir–Ir pairs at 4.86 Å, all at 4.93 Å and all at 6.63 Å)", "energy_meV_per_magnetic_atom": -9.2}, {"order": "spins opposed in all of the Ir–Ir pairs at 4.86 Å, all at 4.93 Å and none at 6.63 Å", "energy_meV_per_magnetic_atom": -6.8}, {"order": "spins opposed in none of the Ir–Ir pairs at 4.86 Å, none at 4.93 Å and all at 6.63 Å", "energy_meV_per_magnetic_atom": -3.4}, {"order": "spins opposed in all of the Ir–Ir pairs at 4.86 Å, none at 4.93 Å and none at 6.63 Å", "energy_meV_per_magnetic_atom": -0.2}, {"order": "parallel spins", "energy_meV_per_magnetic_atom": 0}]}, "structure": {"cell": {"a": 4.864, "b": 6.625, "c": 4.934, "beta": 90.96}, "sites": [["Bi", "2i", 0, 0.2484, 0], ["Pt", "1g", 0.5, 0, 0.5], ["Ir", "1h", 0.5, 0.5, 0.5], ["O", "2m", 0.226, 0, 0.1956], ["O", "2n", 0.2472, 0.5, 0.2047], ["O", "4o", 0.3125, 0.2533, 0.6527]], "relaxed_in": "r²SCAN", "starting_structure": "a calculated one from the Alexandria database"}, "ground_state": {"method": "r²SCAN", "program": "The DFT code, and the DFT code for spin–orbit coupling, in r²SCAN's locally collinear form", "energy_above_hull_meV_per_atom": 124}, "notes_on_the_results": {"notes": ["By their coarse meshes of k-points, the list's energies can be several meV off.", "Spins are opposed in all of the Ir–Ir pairs at 4.86 Å and in all at 4.93 Å. The spins form alternating (1 1 −1) layers, 3.1 Å apart.", "This is the lowest state found from ten collinear starts. The list's distances and energies, per Ir, are from rougher runs with fewer k-points, on the structure relaxed from parallel spins. With the two compared states relaxed and with the full k-points, this state lies 11.2 meV per Ir below parallel spins. The list leaves out further states, from +0.2 up.", "The spins' common axis was held where it started, and another may be lower in energy.", "With spin–orbit coupling, Ir's spin density can point many ways within each atom, and r²SCAN has no unique form for that. The run with it takes the locally collinear form, which follows the spin's direction at each point. The gap and Ir's spin can depend strongly on that choice, and on the code. The projected form, which is the DFT code's default and takes only the spin along one axis, tends to give narrower gaps, and the multicollinear form wider ones. None is known to be the most accurate.", "The integral of the spin density's size, whatever its direction, is 1.24 μB per formula unit with the coupling and 1.41 without it."]}}